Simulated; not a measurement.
{"formula": "Au8GaAl2", "space_group": "C2/m", "property": "Bader charges", "method": {"name": "r²SCAN, with Bader's analysis of the density", "program": "our DFT code", "known_error": "In our tests on over 100 crystals, our DFT code's and VASP's mean charges of an element differed by 0.01 e in the median, and by about 0.3 e at most, in perchlorates, where our DFT code's match a calculation with all the electrons."}, "notes": ["Sites are numbered by element in the order of the structure's list, and are given only where an element's atoms differ by 0.05 e or more.", "A Bader charge is not an oxidation state: in a salt it's usually smaller, and in an alloy it also counts how the atoms share the space.", "Our own script averages the atoms' charges, and gives any maximum of the density on a bond between two like atoms of a non-metal or metalloid to those atoms.", "Electrons between the atoms, as in an electride, count as an atom's unless the density has a maximum there.", "The values leave out spin–orbit coupling."], "values": {"mean_charges_e": {"Au": -0.59, "Ga": 0.75, "Al": 2.0}, "charges_of_unlike_sites_e": {"Au1": -0.21, "Au2": -0.79, "Au3": -0.69}, "mean_basin_volumes_Å3": {"Au": 20.6, "Ga": 13.1, "Al": 6.2}}, "structure": {"cell": {"a": 7.443, "b": 13.567, "c": 4.61, "beta": 125.31}, "sites": [["Au", "4g", 0, 0.1201, 0], ["Au", "4i", 0.3595, 0, 0.1259], ["Au", "8j", 0.24, 0.3162, 0.2505], ["Ga", "2c", 0, 0, 0.5], ["Al", "4h", 0, 0.3415, 0.5]], "relaxed_in": "r²SCAN", "starting_structure": "a calculated one from the Alexandria database"}, "ground_state": {"method": "r²SCAN", "program": "our DFT code", "energy_above_hull_meV_per_atom": 23, "magnetic_order": "none"}, "run_times": {"this_property": ["Our DFT code, r²SCAN single point with Bader charges (11 atoms, 480 k-points): 21 s on 16 vCPUs (AMD EPYC)."]}}